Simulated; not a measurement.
{"formula": "AuSbS2", "space_group": "R-3m", "property": "orbital make-up of the electronic states", "method": {"name": "r²SCAN+rVV10, with Löwdin's projections of the states", "program": "our DFT code", "known_error": "In our tests on 61 crystals, our DFT code and VASP agreed within 0.05 eV on a centre and 1 point on a share nine times in ten, but another choice of orbitals often changes a share by 10 to 60% of itself, and typically moves a centre by 0.1 eV, or by 0.3 for an early metal's d and 0.7 for a metal's p."}, "notes": ["Our DFT code projects the states on free atoms' orbitals, made orthogonal by Löwdin's method, and our own script averages over energy, so counts and shares are approximate.", "A shell's centre is the mean energy of the middle 80% of its filled states, over all its element's atoms, and its marks are the means around their 10% and 90% points. Its count includes its share of the bonds, so a formally empty shell has one too.", "Energies are from the valence-band top, and states are counted down to −12 eV, or −17 for Sb 5s, Sb 5p and S 3p. A shell may have gaps between its marks, so its centre is a mean and needn't be a level. Weight in a distant band can pull a mark far out, and the centre too.", "The shares of the highest filled and the lowest empty state are means over any states that are degenerate with them. Those within 0.3 eV can differ, since a flatter band nearby can outweigh that state.", "The rest of the states lies in shells that aren't named, such as most elements' outer s, or in no orbital, as between the atoms. Most metals' empty p shells aren't projected on, so their neighbours' counts and shares take in part of that weight.", "These states are calculated without spin–orbit coupling, which would split Au 5d and Sb 5p.", "The remaining notes are on the crystal's structure and ground state.", "Without spin–orbit coupling, a narrow gap in r²SCAN+rVV10 of a compound of Sb, Te, Hg or Tl can be too wide as well as too narrow."], "caution": "The crystal's structure or ground state is in some doubt; see the notes after the results.", "values": {"filled_shells": {"Au 5d": {"electrons_per_atom": 9.5, "centre_eV": -3.36, "lower_mark_eV": -5.2, "upper_mark_eV": -2.1}, "Sb 5s": {"electrons_per_atom": 2.0, "centre_eV": -8.31, "lower_mark_eV": -12.9, "upper_mark_eV": -0.7}, "Sb 5p": {"electrons_per_atom": 2.2, "centre_eV": null, "lower_mark_eV": null, "upper_mark_eV": -2.5}, "S 3p": {"electrons_per_atom": 4.7, "centre_eV": -3.65, "lower_mark_eV": -7.0, "upper_mark_eV": -0.9}}, "shares_within_0.3_eV_of_the_valence_band_top_percent": {"S 3p": 66, "Sb 5s": 17, "Au 5d": 12, "Sb 5p": 1, "the rest": 4}, "shares_within_0.3_eV_of_the_conduction_band_bottom_percent": {"Sb 5p": 73, "S 3p": 8, "Au 5d": 1, "the rest": 18}, "shares_of_the_highest_filled_state_percent": {"S 3p": 67, "Sb 5s": 18, "Au 5d": 12, "Sb 5p": 1, "the rest": 2}, "shares_of_the_lowest_empty_state_percent": {"Sb 5p": 77, "S 3p": 4, "the rest": 19}}, "structure": {"cell": {"a": 4.031, "c": 22.321}, "sites": [["Au", "3a", 0, 0, 0], ["Sb", "3b", 0, 0, 0.5], ["S", "6c", 0, 0, 0.1015]], "relaxed_in": "r²SCAN+rVV10", "starting_structure": "a calculated one from the Alexandria database"}, "ground_state": {"method": "r²SCAN+rVV10", "program": "our DFT code", "energy_above_hull_meV_per_atom": 138, "magnetic_order": "none"}, "notes_on_the_results": {"notes": ["Part of Sb 5p lies far down, among the s bands, which pull its lower mark down to −12.9 eV, and can pull its centre too, which comes out at −5.32 eV, so neither is given as a value.", "The remaining notes are on the crystal's structure and ground state.", "Another structure of this formula, one built by analogy in space group C2/c, lies 92 meV per atom below the crystal."]}, "run_times": {"this_property": ["Our DFT code, r²SCAN+rVV10 single point with density of states (4 atoms, 9×9×9 k-mesh, 16×16×16 k-mesh for the density of states): 9 s on 16 vCPUs (AMD EPYC)."]}}